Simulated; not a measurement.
{"formula": "MgZnSnO4", "space_group": "Imma", "property": "Seebeck coefficient against doping and temperature", "of": {"carriers": "electrons"}, "method": {"name": "Boltzmann equation at a constant relaxation time, on HSE06's bands with spin–orbit coupling, as our own script fitted them to its levels and r²SCAN's", "program": "The DFT code and BoltzTraP2 26.3.1", "known_error": "In our only tests with gaps over 1 eV in r²SCAN, on three oxides and TiCoSb, whose gaps reach 2.2 eV, it fell short of all 14 measured coefficients, typically by a third."}, "notes": ["BoltzTraP2 interpolated the bands from 218 k-points that symmetry leaves distinct, and misses further points near the edges by about 3 meV.", "Each mass is that of one parabolic band with as many electrons and the same conductivity or Seebeck coefficient.", "The values without an axis are for grains of all orientations side by side.", "While one sign of carrier conducts, the coefficient depends on how the relaxation time changes with energy, and not on its length. The second set of values has scattering in proportion to the density of states, which in doped crystals missed measurements by more, nearly always falling short, and sometimes had the wrong sign.", "The highest power factor is sought among the dopings of 10¹⁷ to 10²¹ per cm³ that give the coefficient the carriers' own sign, and leave the Fermi level within 0.5 eV of the gap.", "Doping only moves the Fermi level in the static crystal's bands, which is crude at 10²¹ per cm³. Phonon drag and polarons are left out, and whether the crystal can be so doped or so heated isn't calculated.", "The remaining notes are on the crystal's structure and ground state.", "The gap in r²SCAN is typically 20 to 30% too narrow, by our tests."], "caution": "Some of these results are doubtful; see the notes after them.", "values": {"net_doping_per_cm3": [1e+18, 1e+19, 1e+20, 1e+21], "seebeck_coefficient_microvolt_per_K": {"300 K": [-334, -152, -42, null], "600 K": [-424, -232, -81, null], "900 K": [-478, -283, -114, null]}, "seebeck_coefficient_with_scattering_by_density_of_states_microvolt_per_K": {"300 K": [-287, -114, -24, null], "600 K": [-375, -186, -50, null], "900 K": [-427, -234, -76, null]}, "seebeck_coefficient_by_axis_microvolt_per_K": {"a": {"300 K": [-334, -152, -42, null], "600 K": [-424, -232, -80, null], "900 K": [-478, -283, -114, null]}, "b": {"300 K": [-335, -152, -42, null], "600 K": [-425, -233, -81, null], "900 K": [-479, -284, -115, null]}, "c": {"300 K": [-334, -152, -42, null], "600 K": [-424, -232, -81, null], "900 K": [-478, -283, -114, null]}}, "conductivity_over_relaxation_time_1e18_per_ohm_m_s": {"300 K": [0.096, 0.94, 8.7, null], "600 K": [0.093, 0.92, 8.6, null], "900 K": [0.09, 0.89, 8.4, null]}, "conductivity_over_relaxation_time_by_axis_1e18_per_ohm_m_s": {"a": {"300 K": [0.094, 0.93, 8.5, null], "600 K": [0.091, 0.9, 8.3, null], "900 K": [0.088, 0.87, 8.2, null]}, "b": {"300 K": [0.095, 0.94, 8.7, null], "600 K": [0.092, 0.91, 8.6, null], "900 K": [0.09, 0.89, 8.5, null]}, "c": {"300 K": [0.098, 0.97, 8.9, null], "600 K": [0.095, 0.94, 8.8, null], "900 K": [0.092, 0.92, 8.6, null]}}, "fermi_level_above_the_conduction_band_bottom_eV": {"300 K": [-0.03, 0.05, 0.25, null], "600 K": [-0.12, 0.01, 0.25, null], "900 K": [-0.24, -0.05, 0.23, null]}, "conductivity_mass_in_electron_masses": {"300 K": [0.29, 0.3, 0.32, null], "600 K": [0.3, 0.31, 0.33, null], "900 K": [0.31, 0.32, 0.33, null]}, "seebeck_mass_in_electron_masses": {"300 K": [0.29, 0.29, 0.3, null], "600 K": [0.29, 0.29, 0.3, null], "900 K": [0.3, 0.3, 0.3, null]}, "highest_power_factor_over_relaxation_time_1e10_W_per_m_K2_s": {"300 K": 2.2, "600 K": 6.2, "900 K": 11}, "doping_at_that_power_factor_per_cm3": {"300 K": 1e+19, "600 K": 4e+19, "900 K": 7e+19}, "seebeck_coefficient_at_that_power_factor_microvolt_per_K": {"300 K": -129, "600 K": -132, "900 K": -133}, "gap_of_these_bands_eV": 3.94}, "structure": {"cell": {"a": 6.007, "b": 6.22, "c": 8.587}, "sites": [["Mg", "4c", 0.25, 0.25, 0.25], ["Zn", "4e", 0, 0.25, 0.6409], ["Sn", "4a", 0, 0, 0], ["O", "8h", 0, 0.0193, 0.2363], ["O", "8i", 0.2337, 0.25, 0.0043]], "relaxed_in": "r²SCAN", "starting_structure": "a calculated one from the Alexandria database"}, "ground_state": {"method": "r²SCAN", "program": "dft", "energy_above_hull_meV_per_atom": 0, "magnetic_order": "none"}, "notes_on_the_results": {"notes": ["The bands are r²SCAN's, corrected by a fit to HSE06's own levels at 50 k-points. Near the edges the fit misses a point that is left out of it by about 11 meV, on average.", "The bands have a gap of 3.94 eV, against a gap of 2.82 eV in r²SCAN with spin–orbit coupling.", "Within 0.3 eV of their bottom, the conduction bands have minima at Γ (one valley). Near the valence band's top the fit misses one of HSE06's own levels by 59 meV.", "A null Seebeck coefficient at one doping is where the Fermi level would lie over 0.5 eV beyond the gap, which wasn't calculated."]}, "run_times": {"this_property": ["r²SCAN+SOC single point with band energies, 7 runs (14 atoms, 4×4×4 k-mesh): from 6 s (bands at 4 k-points) to 20 s (bands at 75 k-points) on 16 vCPUs (Intel Xeon), summing to 86 s.", "Gaussian-process model of a hybrid's correction to the bands, 4 runs: 2 to 3 s each on 4 vCPUs, summing to 10 s.", "HSE06+SOC single point with band energies, 3 runs (14 atoms, 3×3×3 k-mesh, light settings): from 67 s to 91 s (both of those: bands at 12 k-points) on 16 vCPUs (Intel Xeon), summing to 3.9 min.", "BoltzTraP2, band interpolation and Boltzmann transport (14 atoms, 12 bands, 218 irreducible k-points): 7 s on 4 vCPUs (Intel Xeon).", "BoltzTraP2, band interpolation and search for valleys (14 atoms, 12 bands, 218 irreducible k-points): 3 s on 4 vCPUs (Intel Xeon).", "Together these used 86 vCPU-minutes."]}}